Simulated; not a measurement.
{"formula": "Na4NiTeO6", "space_group": "P-1", "property": "electric field gradients and quadrupole couplings", "method": {"name": "r²SCAN+U (U = 2.4 eV on Ni)", "program": "our DFT code", "known_error": "In our tests on 74 crystals, none a known magnet or with a U, 83 quadrupole couplings lay typically 10% from the measured ones, but small ones can be far off, and in four salts with nearly degenerate d orbitals Fe's Mössbauer splittings were mostly 1.6 to 3 times too large."}, "notes": ["The gradients are for atoms at rest. Vzz is the tensor's principal value of largest size. A coupling is the size of eQVzz/h, for the isotope's tabulated quadrupole moment Q (Stone, IAEA, INDC(NDS)-0833, 2021). A site's number counts its element's sites in the structure's order.", "Spin–orbit coupling is left out, which can move the gradients at and beside Te. In our tests it moved some heavy elements' by next to nothing, and Bi's in Bi₂Se₃ by over half.", "The gradient at Ni is less sure than the known error says. In our repeats of gradients over 0.3 × 10²¹ V/m² that passed our other checks, our DFT code's and VASP's sizes differed by over a quarter at 17 of 48 sites of Ni and 12 of 44 of Ir, against 4% of all others.", "The gradients are those of the magnetic state, whose order, uneven filling of the orbitals or slight distortion can give a site a gradient or an asymmetry that the structure's symmetry forbids. Where it makes a site's atoms differ, the largest is given. An NQR line leaves out the hyperfine field of that order, which would split it.", "The remaining notes are on the crystal's structure and ground state.", "In our tests on oxides of divalent Mn or Ni, the gap in r²SCAN with a U was mostly too narrow, by up to 1.8 eV.", "r²SCAN+U can choose the wrong magnetic order, or give one to a crystal that really has none."], "caution": "Some of these results are doubtful; see the notes after them.", "values": {"sites": {"Na1": {"Vzz_1e21_V_per_m2": -2.86, "asymmetry": 0.49, "Vzz_axis": "at 14° to its shortest bond (to O)", "isotope": "23Na", "quadrupole_coupling_size_MHz": 7.18, "highest_NQR_line_MHz": 3.73}, "Na2": {"Vzz_1e21_V_per_m2": -2.15, "asymmetry": 0.45, "Vzz_axis": "at 18° to its shortest bond (to O)", "isotope": "23Na", "quadrupole_coupling_size_MHz": 5.4, "highest_NQR_line_MHz": 2.79}, "Na3": {"Vzz_1e21_V_per_m2": -1.45, "asymmetry": 0.54, "Vzz_axis": "at 34° to its shortest bond (to O)", "isotope": "23Na", "quadrupole_coupling_size_MHz": 3.64, "highest_NQR_line_MHz": 1.91}, "Na4": {"Vzz_1e21_V_per_m2": 1.28, "asymmetry": 0.17, "Vzz_axis": "at 79° to its shortest bond (to O)", "isotope": "23Na", "quadrupole_coupling_size_MHz": 3.23, "highest_NQR_line_MHz": 1.62}, "Na5": {"Vzz_1e21_V_per_m2": -1.25, "asymmetry": 0.83, "Vzz_axis": "at 34° to its shortest bond (to O)", "isotope": "23Na", "quadrupole_coupling_size_MHz": 3.14, "highest_NQR_line_MHz": 1.74}, "Ni": {"Vzz_1e21_V_per_m2": 1.4, "asymmetry": 0.5, "isotope": "61Ni", "quadrupole_coupling_size_MHz": 5.48, "highest_NQR_line_MHz": 2.85}, "Te": {"Vzz_1e21_V_per_m2": -2.82, "asymmetry": 0.34}, "O1": {"Vzz_1e21_V_per_m2": 10.6, "asymmetry": 0.51, "isotope": "17O", "quadrupole_coupling_size_MHz": 6.55, "highest_NQR_line_MHz": 1.88}, "O2": {"Vzz_1e21_V_per_m2": 8.25, "asymmetry": 0.25, "isotope": "17O", "quadrupole_coupling_size_MHz": 5.11, "highest_NQR_line_MHz": 1.51}, "O3": {"Vzz_1e21_V_per_m2": 12.8, "asymmetry": 0.01, "isotope": "17O", "quadrupole_coupling_size_MHz": 7.91, "highest_NQR_line_MHz": 2.37}, "O4": {"Vzz_1e21_V_per_m2": 12.5, "asymmetry": 0.03, "isotope": "17O", "quadrupole_coupling_size_MHz": 7.76, "highest_NQR_line_MHz": 2.33}, "O5": {"Vzz_1e21_V_per_m2": 8.86, "asymmetry": 0.31, "isotope": "17O", "quadrupole_coupling_size_MHz": 5.49, "highest_NQR_line_MHz": 1.62}, "O6": {"Vzz_1e21_V_per_m2": 10.5, "asymmetry": 0.51, "isotope": "17O", "quadrupole_coupling_size_MHz": 6.53, "highest_NQR_line_MHz": 1.87}}}, "structure": {"cell": {"a": 5.4, "b": 5.638, "c": 9.531, "alpha": 73.18, "beta": 89.73, "gamma": 80.6}, "sites": [["Na", "1a", 0, 0, 0], ["Na", "1f", 0.5, 0, 0.5], ["Na", "2i", 0.0072, 0.9938, 0.6568], ["Na", "2i", 0.2479, 0.4964, 0.9198], ["Na", "2i", 0.4802, 0.9944, 0.8307], ["Ni", "2i", 0.2499, 0.4973, 0.5827], ["Te", "2i", 0.2519, 0.5064, 0.2559], ["O", "2i", 0.0826, 0.287, 0.7678], ["O", "2i", 0.1272, 0.3041, 0.4441], ["O", "2i", 0.152, 0.288, 0.156], ["O", "2i", 0.3546, 0.7255, 0.08], ["O", "2i", 0.3747, 0.699, 0.3786], ["O", "2i", 0.4129, 0.7003, 0.6995]], "relaxed_in": "r²SCAN+U (U = 2.4 eV on Ni)", "starting_structure": "a measured one from the Crystallography Open Database"}, "ground_state": {"method": "r²SCAN+U", "program": "our DFT code", "energy_above_hull_meV_per_atom": 0, "magnetic_order": "ferromagnetic", "kind_of_order_is_decided_in_this_method": false}, "notes_on_the_results": {"notes": ["Where the asymmetry is near 1, Vzz's sign and axis say little.", "The remaining notes are on the crystal's structure and ground state.", "The magnetic order is undecided, since the lowest states are too close to rank with confidence.", "The gap depends on the order: in r²SCAN+U and on the same k-points, another state, with opposed spins and no net moment, has a gap that is 0.07 eV wider."]}, "run_times": {"this_property": ["Our DFT code, r²SCAN+U single point with electric field gradients (24 atoms, 168 k-points, spin-polarised): 74 s on 16 vCPUs (AMD EPYC)."]}}